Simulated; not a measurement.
{"title": "A matched pair for the selective deposition of Mo: Mo(NtBu)₂(NMe₂)₂, with SiMe₃(NMe₂) as the inhibitor, on TiN(100) and on SiO₂", "precursor": "Mo(NtBu)₂(NMe₂)₂ [bis(tert-butylimido)bis(dimethylamido)molybdenum]", "inhibitor": "SiMe₃(NMe₂) [(dimethylamino)trimethylsilane]", "co-reactant": "H₂ [hydrogen]", "series": ["Selective deposition: each precursor, after SiMe₃(NMe₂) [(dimethylamino)trimethylsilane], on two surfaces. The first is bare TiN(100), and the second is amorphous SiO₂ with 4.1 OH per nm²", "Selective deposition: Mo(NtBu)₂(NMe₂)₂ [bis(tert-butylimido)bis(dimethylamido)molybdenum], after each inhibitor, on two surfaces. The first is bare TiN(100), and the second is amorphous SiO₂ with 4.1 OH per nm²"], "method": "Plane-wave PAW DFT, on periodic slabs. Learned potentials quenched any glass and proposed the poses and paths, and r²SCAN+rVV10 refined the lowest, so it gives the structures, bond lengths and charges. The other functionals' energies are single points on those structures, with hybrids only where the slab has a gap. A lower pose or path may exist, and only a few sorts of first reaction were searched. On a layer those were up to three sorts at what is left of the surface, and one attack on the inhibitor.", "known_errors": "Such calculations failed our test of whether they predict a measured selectivity. A kinetic rule, which we fixed beforehand, turned their energies into a call of growth on one surface, on the other, or with no selectivity. It was right for 22 of 50 published cases (44%), where always saying “no selectivity” is right for 25. Of the 25 selective cases it got 6 and had 3 backwards, and it called 9 of the other 25 selective. Where all the functionals agreed it was right for 19 of 38. On 24 further cases it got 11, as does that same guess. This tests the slabs, the energies and that rule together, and says nothing of any one energy's accuracy. The simpler comparisons of rates that are given here weren't tested themselves, and neither they nor the methods' agreement should be read as a forecast of whether or where a film grows. Each surface is one small, ideal patch, which is taken to stay as it is. A rate is that of the most reactive site that was found, however scarce, so a face with few such sites can seem as reactive as one with many. Steps, grain boundaries, dirt, later reactions, the precursor's decomposition in the gas and the growth of nuclei are left out, so a ratio of first steps' rates isn't a film's selectivity. This method's transition states missed our check against measurements: r²SCAN+rVV10 put 18 of 19, mostly of small molecules on silicon and metals, lower against the gas than experiments do, and was off by 0.38 eV on average (76% of their mean size, or 3.7 decades in a rate at 250 °C), and rev-vdW-DF2 by 0.30 eV (59%). A second check judged r²SCAN+rVV10's mean errors by pass marks that we fixed beforehand. Its measurements are mostly of small molecules, and its desorptions mostly of weakly bound ones, near 200 K. The 55 free-energy barriers to desorption from metals were 22% off, mostly too high, which passes, but is no better than guessing one value for all (rev-vdW-DF2 was 30% off, mostly too low, and misses). Without Au and Ag r²SCAN+rVV10's error is 32%, which would miss. The 31 on bare oxides and graphite were 18% off, which passes (rev-vdW-DF2 was 29% off, and misses). The 20 prefactors of desorption were 1.5 decades off, mostly too high, which only just passes, but is no better than guessing one value for all. The 16 free-energy barriers to a first reaction on metals were 26% off, mostly too low, which misses (rev-vdW-DF2 was 26% off, mostly too low, and misses). The 14 free-energy barriers to a layer's decomposition on metals were 51% off, mostly too high, which misses, and is no better than guessing one value for all (rev-vdW-DF2 was 50% off, and misses). The worst was four times too high, in a perfect layer that left its fragments no free site, and 3 more layers gave no value. The 10 chances that a precursor reacts at a collision were 4.2 decades off, too high in 8, which misses, and is no better than guessing one value for all (rev-vdW-DF2 was 4.0 decades off, too high in 8, and misses). About half of those references are our estimates from the dose that saturates a face, whereas the calculation is for its best site. The 12 chances that H₂ or CH₄ reacts at a collision with a metal were 1.6 decades off, too high in 12, which passes (rev-vdW-DF2 was 1.0 decades off, too high in 10, and passes). The 43 full layers' densities were 27% off, which misses. On metals the outcome was right for 42 of 43 molecules that react on heating, and 18 of 27 that leave whole, which misses. Another 5 of its slowest cases hadn't ended. No rate was checked for a precursor of Mo, Ru or Hf, on a native oxide, or for any precursor on a layer. The SiO₂ slab isn't in its lowest form. The values here count from the slab as it was prepared, unless they say otherwise.", "definitions": "Energies are electronic ones, in eV, with no zero-point term. A binding energy, a top and a reaction energy count from the surface and the molecule apart, and are negative where they lie lower. A reaction's top is its highest saddle, or what stands in for one, and its products may lie higher still. Its barrier is that top above the whole molecule's bound state, as it's given. No barrier was searched between that state and the gas or a path's start, so the desorption barrier is taken as the binding's size. A reaction's values are those of the site where its path was followed, and its product may lie lower at another. A table of the fastest reaction's rates takes each method's own fastest at each temperature. But on a layer each reaction's way in from the gas was followed too, and gives the top where it's the harder step. A layer's loss counts from the intact layer, with any co-reactant apart. It's that of one of the better-held molecules, so a weaker one may go sooner, and the last ones later. A method that has no value for it is given r²SCAN+rVV10's in the fates. Those and the uptakes are a freshly dosed layer's, before any co-reactant. A star marks what is bound to the surface, and ·H a molecule or ligand that has taken up a hydrogen.", "rates": {"about": "Rates are by transition-state theory, from each named method's energies on r²SCAN+rVV10's structures, with a value for each temperature. The spread is the range of the methods' logarithms. rev-vdW-DF2 and optB88-vdW are close kin, so their agreement shows little. Gases are ideal, with their translation, rigid rotation, symmetry number and spin. Calculated vibrations are r²SCAN+rVV10's harmonic ones, of the whole molecule and of the surface's light atoms that it engages. A small imaginary one counts as real, and any under 50 cm⁻¹ is raised to that. Estimated vibrations come from a rule of ours, which turns a gas's rigid motions into soft vibrations and is fitted to calculated ones, so their prefactors are only typical ones. On 919 calculated states, most of them outside that fit, it misses the free energy's thermal part by 12% on average (about 13-fold in a rate at 280 °C), and by far more with bulky ligands, so it's shifted to match a like calculated state where there is one. For a bulky precursor that is bonded or reacting on an insulator's layer, that shift instead comes from fits of ours to how tightly its structure is held, made on about 4,000 calculated states. With each face left out in turn, they miss those states' thermal part by 5% on average (about threefold in a rate at 250 °C). They're less sure in the most crowded states, and at a top that is no saddle. Every site is taken to cover 0.2 nm², to match the calculated one, to ignore its neighbours and to trap each molecule that strikes it while it's empty. Desorption follows from that by detailed balance. “At once” marks a constant over kT/h, about 10¹³ s⁻¹, where this theory fails and no spread is given. A reaction's rate is how fast an unreacted site is converted for good, if that were its only reaction. A product can fall back until its by-product leaves, or until a further step uses it up, which is assumed to take a second. Only the time that a site spends unreacted is counted, so a rate can exceed that step's. A reaction with no barrier, whose product lies below the bound molecule, is taken straight from the gas, with no wait as that molecule, so its rate is an upper limit. A layer's group that leaves as a molecule counts as lost only once it's in the gas. An H atom that splits off an arriving molecule on a metal is assumed not to return. The rate includes the wait for a molecule, so it can't exceed the collisions, and methods that all reach that limit may still differ on the barrier. Tunnelling, other conformers and a weakly bound molecule's free gliding are left out, so the spread isn't the whole error. These are single steps on an ideal face, and not rates of growth.", "celsius": [150, 250, 350], "pressures_Pa": {"precursor": 10, "inhibitor": 100, "co-reactant": 100}}, "surfaces": {"TiN(100)": {"is": "bare TiN(100)", "work_function_eV": {"r²SCAN+rVV10": 2.78}}, "SiO₂": {"is": "amorphous SiO₂ with 4.1 OH per nm²", "note": "This is one patch of 1.5 nm² of one glass, whose sites differ from each other and from other patches'. It has strained small rings, and hollows about 5 Å deep.", "slab's_band_edges_from_the_vacuum_eV": {"r²SCAN+rVV10": {"highest_filled": -8.15, "lowest_empty": -1.93}, "HSE06-D3(BJ)": {"highest_filled": -9.09, "lowest_empty": -1.75}}}}, "precursor_on_the_clean_surfaces": {"TiN(100)": {"whole_molecule": {"held_by": "4 bonds between its N and the face's Ti and 1 bond between its Mo and the face's N", "shortest_distances_Å": {"its N to the face's Ti": 1.93, "its Mo to the face's N": 2.06}, "its_most_stretched_bond": "Mo–N, by 16%", "bader_charge_of_the_bound_molecule_e": -1.49, "binding_energy_eV": {"r²SCAN+rVV10": -4.38, "rev-vdW-DF2": -3.51, "optB88-vdW": -3.94, "spread": "0.87 eV (20%)"}, "vibrations": "calculated", "desorption": {"log10_prefactor_per_second_at_250_C": 24.7, "log10_rate_constant_per_second": {"r²SCAN+rVV10": [-26.5, -16.7, -10.1], "rev-vdW-DF2": [-16.2, -8.3, -3.0], "optB88-vdW": [-21.3, -12.5, -6.5], "spread": [10.3, 8.4, 7.1]}}}, "fastest_reaction_by_r²SCAN+rVV10_at_250_C": {"equation": "Mo(NtBu)₂(NMe₂)₂ → Mo(NtBu)₂(NMe₂)* + NMe₂*", "doubts": ["Some of these results are doubtful; see the notes after them."], "sort": "scission of its Mo–NMe₂ bond", "lengths_at_its_top_Å": {"Mo–N, parting": 3.7}, "bader_charge_of_the_gas's_atoms_at_its_end_e": -1.53, "barrier_eV": {"r²SCAN+rVV10": 1.36, "rev-vdW-DF2": 1.33, "optB88-vdW": 1.32, "spread": "0.04 eV (3%)"}, "top_eV": {"r²SCAN+rVV10": -3.02, "rev-vdW-DF2": -2.18, "optB88-vdW": -2.62, "spread": "0.84 eV (28%)"}, "reaction_energy_eV": {"r²SCAN+rVV10": -4.17, "rev-vdW-DF2": -3.3, "optB88-vdW": -3.75, "spread": "0.87 eV (21%)"}, "vibrations": "calculated", "log10_prefactor_per_second_at_250_C": 13.6, "notes_on_the_results": {"doubts": ["By r²SCAN+rVV10 at 250 °C its product mostly falls back, so its rate rests on the assumed further step, and would be higher if that is quicker."]}}, "log10_rate_of_the_fastest_reaction_per_site_per_second": {"r²SCAN+rVV10": [-2.1, 0.3, 0.6], "rev-vdW-DF2": [-1.8, 0.3, 0.6], "optB88-vdW": [-1.6, 0.5, 0.8], "spread": [0.5, 0.2, 0.2]}, "other_reactions": [{"equation": "Mo(NtBu)₂(NMe₂)₂ → C₁₂H₂₉MoN₄* + H*, by C–H scission, with the H going to the face's N", "doubts": ["Some of these results are doubtful; see the notes after them."], "r²SCAN+rVV10": {"reaction_energy_eV": -2.49}, "notes_on_the_results": {"doubts": ["At 250 °C its product mostly falls back.", "Its product is only a shoulder just past the saddle, and no settled form of it was found."]}}]}, "SiO₂": {"cell": "1.45 nm², 101 atoms before the gas, 1×1 k-points and 540 eV", "whole_molecule": {"held_by": "2 hydrogen bonds between its N and the face's H", "shortest_distances_Å": {"its N to the face's H": 1.77}, "bader_charge_of_the_bound_molecule_e": 0.15, "binding_energy_eV": {"r²SCAN+rVV10": -1.36, "rev-vdW-DF2": -1.24, "optB88-vdW": -1.6, "HSE06-D3(BJ)": -1.43, "ωB97M-V": -1.3, "spread": "0.36 eV (26%)"}, "vibrations": "calculated", "desorption": {"log10_prefactor_per_second_at_250_C": 21.2, "log10_rate_constant_per_second": {"r²SCAN+rVV10": [6.0, 8.9, 10.9], "rev-vdW-DF2": [7.5, 10.1, 11.9], "optB88-vdW": [3.1, 6.6, 8.9], "HSE06-D3(BJ)": [5.2, 8.3, 10.3], "ωB97M-V": [6.7, 9.5, 11.4], "spread": [4.4, 3.5, 3.0]}}}, "fastest_reaction_by_r²SCAN+rVV10_at_250_C": {"equation": "O–H* + Mo(NtBu)₂(NMe₂)₂ → O–Mo(NtBu)₂(NMe₂)* + HNMe₂", "doubts": ["Some of these results are doubtful; see the notes after them."], "sort": "exchange of its NMe₂ with the face's O–H", "reaction_energy_with_the_by_product_in_the_gas_eV": {"r²SCAN+rVV10": -1.48, "rev-vdW-DF2": -1.34, "optB88-vdW": -1.65, "HSE06-D3(BJ)": -1.62, "ωB97M-V": -1.53, "spread": "0.31 eV (21%)"}, "desorption_barrier_of_the_by_product_eV": {"r²SCAN+rVV10": 0.76, "rev-vdW-DF2": 0.64, "optB88-vdW": 0.73, "HSE06-D3(BJ)": 0.6, "ωB97M-V": 0.75, "spread": "0.16 eV (21%)"}, "vibrations": "calculated", "notes_on_the_results": {"doubts": ["No barrier was found on the path to its product, so its rate is an upper limit."]}}, "log10_rate_of_the_fastest_reaction_per_site_per_second": {"r²SCAN+rVV10": [4.2, 4.1, 4.1], "rev-vdW-DF2": [4.2, 4.1, 4.1], "optB88-vdW": [4.2, 4.1, 4.1], "HSE06-D3(BJ)": [4.2, 4.1, 4.1], "ωB97M-V": [4.2, 4.1, 4.1], "spread": [0.0, 0.0, 0.0]}, "other_reactions": [{"equation": "O–H* + Mo(NtBu)₂(NMe₂)₂ → O–Mo(NtBu)(NHtBu)(NMe₂)₂*", "doubts": ["Some of these results are doubtful; see the notes after them."], "r²SCAN+rVV10": {"reaction_energy_eV": -1.75}, "notes_on_the_results": {"doubts": ["At 250 °C its product mostly falls back.", "Another proposed path, which might be lower, came to nothing in DFT."]}}]}}, "inhibitor_on_the_clean_surfaces": {"TiN(100)": {"cell": "1.16 nm², 104 atoms before the gas, 3×3 k-points and 510 eV", "whole_molecule": {"held_by": "1 bond between its N and the face's Ti", "shortest_distances_Å": {"its N to the face's Ti": 2.53}, "its_most_stretched_bond": "Si–N, by 3%", "bader_charge_of_the_bound_molecule_e": -0.07, "binding_energy_eV": {"r²SCAN+rVV10": -1.21, "rev-vdW-DF2": -0.98, "optB88-vdW": -1.16, "spread": "0.23 eV (19%)"}, "vibrations": "calculated", "desorption": {"log10_prefactor_per_second_at_250_C": 19.3, "log10_rate_constant_per_second": {"r²SCAN+rVV10": [6.1, 8.7, 10.4], "rev-vdW-DF2": [8.9, 10.9, 12.2], "optB88-vdW": [6.8, 9.2, 10.8], "spread": [2.8, 2.2, 1.8]}}}, "fastest_reaction_by_r²SCAN+rVV10_at_250_C": {"equation": "SiMe₃(NMe₂) → C₅H₁₄NSi* + H*, by C–H scission, on the face's metal atoms", "doubts": ["Some of these results are doubtful; see the notes after them."], "sort": "scission of one of its C–H bonds on the face's metal atoms", "lengths_at_its_top_Å": {"C–H, parting": 1.67}, "bader_charge_of_the_gas's_atoms_at_its_end_e": -1.1, "barrier_eV": {"r²SCAN+rVV10": 1.55, "rev-vdW-DF2": 1.55, "optB88-vdW": 1.56, "spread": "0.01 eV (1%)"}, "top_eV": {"r²SCAN+rVV10": 0.33, "rev-vdW-DF2": 0.57, "optB88-vdW": 0.41, "spread": "0.24 eV (73%)"}, "vibrations": "calculated", "log10_prefactor_per_second_at_250_C": 12.3, "notes_on_the_results": {"doubts": ["By r²SCAN+rVV10 at 250 °C its H could return within a second, so its rate holds only if that H is carried off."]}}, "log10_rate_of_the_fastest_reaction_per_site_per_second": {"r²SCAN+rVV10": [-4.5, -4.0], "rev-vdW-DF2": [-7.8, -6.7, -5.9], "optB88-vdW": [-5.9, -4.6]}, "other_reactions": [{"equation": "SiMe₃(NMe₂) → C₅H₁₄NSi* + H*, by C–H scission, with the H going to the face's N", "notes_on_the_results": {"doubts": ["At 250 °C its product mostly falls back."]}}, {"equation": "SiMe₃(NMe₂) → SiMe₃* + NMe₂*", "r²SCAN+rVV10": {"top_eV": 0.04}, "notes_on_the_results": {"doubts": ["At 250 °C its product mostly falls back."]}}]}, "SiO₂": {"cell": "1.45 nm², 101 atoms before the gas, 1×1 k-points and 540 eV", "whole_molecule": {"held_by": "1 hydrogen bond between its N and the face's H", "shortest_distances_Å": {"its N to the face's H": 1.61}, "its_most_stretched_bond": "Si–N, by 3%", "bader_charge_of_the_bound_molecule_e": 0.12, "binding_energy_eV": {"r²SCAN+rVV10": -1.08, "rev-vdW-DF2": -1.06, "optB88-vdW": -1.3, "HSE06-D3(BJ)": -1.18, "ωB97M-V": -1.06, "spread": "0.24 eV (22%)"}, "vibrations": "calculated", "desorption": {"log10_prefactor_per_second_at_250_C": 18.4, "log10_rate_constant_per_second": {"r²SCAN+rVV10": [6.5, 8.8, 10.3], "rev-vdW-DF2": [6.8, 9.0, 10.5], "optB88-vdW": [4.0, 6.7, 8.6], "HSE06-D3(BJ)": [5.4, 7.9, 9.6], "ωB97M-V": [6.9, 9.1, 10.6], "spread": [2.9, 2.4, 2.0]}}}, "fastest_reaction_by_r²SCAN+rVV10_at_250_C": {"equation": "O–H* + SiMe₃(NMe₂) → O–SiMe₃* + HNMe₂", "doubts": ["Some of these results are doubtful; see the notes after them."], "sort": "exchange of its NMe₂ with the face's O–H", "lengths_at_its_top_Å": {"O–H, parting": 2.16, "H–N, forming": 1.02, "Si–O, forming": 1.93}, "barrier_eV": {"r²SCAN+rVV10": 0.45, "rev-vdW-DF2": 0.48, "optB88-vdW": 0.43, "HSE06-D3(BJ)": 0.54, "ωB97M-V": 0.38, "spread": "0.16 eV (36%)"}, "top_eV": {"r²SCAN+rVV10": -0.64, "rev-vdW-DF2": -0.59, "optB88-vdW": -0.87, "HSE06-D3(BJ)": -0.64, "ωB97M-V": -0.68, "spread": "0.28 eV (44%)"}, "reaction_energy_with_the_by_product_in_the_gas_eV": {"r²SCAN+rVV10": -0.99, "rev-vdW-DF2": -0.92, "optB88-vdW": -1.02, "HSE06-D3(BJ)": -1.01, "ωB97M-V": -1.0, "spread": "0.10 eV (10%)"}, "desorption_barrier_of_the_by_product_eV": {"r²SCAN+rVV10": 0.51, "rev-vdW-DF2": 0.47, "optB88-vdW": 0.66, "HSE06-D3(BJ)": 0.54, "ωB97M-V": 0.54, "spread": "0.19 eV (37%)"}, "vibrations": "calculated", "log10_prefactor_per_second_at_250_C": 12.1, "notes_on_the_results": {"doubts": ["An approximate top stands in for its transition state, so its rate is rough.", "Its top is a saddle that a separate search of ours found, and wasn't converged again here."]}}, "log10_rate_of_the_fastest_reaction_per_site_per_second": {"r²SCAN+rVV10": [4.4, 3.3, 2.6], "rev-vdW-DF2": [3.8, 2.8, 2.2], "optB88-vdW": [5.2, 5.1, 4.4], "HSE06-D3(BJ)": [4.1, 3.3, 2.6], "ωB97M-V": [4.8, 3.7, 2.9], "spread": [1.4, 2.3, 2.2]}}}, "inhibitor_layers": {"TiN(100)": {"form": "a layer of SiC₅H₁₄N from SiMe₃(NMe₂), held by C–Ti and N–Ti bonds (SiMe₃(NMe₂) → SiC₅H₁₄N* + ½ H₂)", "doubts": ["Some of these results are doubtful; see the notes after them."], "molecules_in_the_cell": 4, "molecules_per_nm2": 2.2, "height_Å": 5.5, "bonds_to_the_face": {"C–Ti": {"for_each_molecule": 1.0, "mean_Å": 2.22}, "N–Ti": {"for_each_molecule": 1.0, "mean_Å": 2.41}}, "share_of_the_face_hidden_from_above": 0.92, "widest_opening_from_above_Å": 1.5, "widest_opening_with_one_missing_Å": 5.3, "energy_of_adding_the_first_eV": {"r²SCAN+rVV10": -0.99, "rev-vdW-DF2": -0.67, "optB88-vdW": -0.88, "spread": "0.32 eV (32%)"}, "notes_on_the_results": {"doubts": ["By r²SCAN+rVV10 this form wouldn't be taken up in 100 s at 100 Pa and then stay for a second, between 100 and 300 °C, so the layer may not form.", "The program warned of the cell with 1 molecule (density in vacuum).", "The program warned of the cell with 2 molecules (density in vacuum).", "The program warned of the cell with 3 molecules (density in vacuum).", "The program warned of the cell with 4 molecules (density in vacuum).", "The program warned of the cell with 5 molecules (density in vacuum).", "The program warned of the layer with a hole (density in vacuum)."]}}, "SiO₂": {"form": "a layer of SiC₃H₉ from SiMe₃(NMe₂), held by Si–O bonds, in place of some of the face's H (SiMe₃(NMe₂) + H* → SiC₃H₉* + C₂H₇N)", "molecules_in_the_cell": 4, "molecules_per_nm2": 2.8, "height_Å": 3.1, "bonds_to_the_face": {"Si–O": {"for_each_molecule": 1.0, "mean_Å": 1.67}}, "share_of_the_face_hidden_from_above": 0.79, "widest_opening_from_above_Å": 3.2, "widest_opening_with_one_missing_Å": 5.1, "face's_protons_left_in_the_cell": {"O–H": 2}, "energy_of_adding_the_first_eV": {"r²SCAN+rVV10": -1.06, "rev-vdW-DF2": -0.97, "optB88-vdW": -1.11, "HSE06-D3(BJ)": -1.12, "ωB97M-V": -1.06, "spread": "0.15 eV (14%)"}, "loss_by_heat": {"equation": "C₃H₉OSi* + H* → C₃H₁₀OSi", "doubts": ["Some of these results are doubtful; see the notes after them."], "top_eV": {"r²SCAN+rVV10": 1.49, "rev-vdW-DF2": 1.39, "optB88-vdW": 1.46, "HSE06-D3(BJ)": 1.59, "ωB97M-V": 1.52, "spread": "0.20 eV (13%)"}, "reaction_energy_with_the_by_product_in_the_gas_eV": {"r²SCAN+rVV10": 2.16, "rev-vdW-DF2": 1.95, "optB88-vdW": 2.21, "HSE06-D3(BJ)": 2.31, "ωB97M-V": 2.17, "spread": "0.36 eV (17%)"}, "vibrations": "calculated and estimated", "log10_rate_per_molecule_per_second": {"r²SCAN+rVV10": [-5.6, -1.4, 1.1], "rev-vdW-DF2": [-3.7, -0.4, 1.9], "optB88-vdW": [-6.0, -1.5, 1.2], "HSE06-D3(BJ)": [-7.2, -2.5, 0.2], "ωB97M-V": [-5.7, -1.7, 0.8], "spread": [3.5, 2.1, 1.7]}, "notes_on_the_results": {"doubts": ["Its top has no imaginary vibration among the atoms that were moved, so it's very flat, or needs more of the face to move.", "A path with a saddle 0.28 eV lower was passed over, for its poorer product or its other stages.", "The step C₃H₉OSi* + H* → C₃H₁₀OSi uses up a cell's 2 remaining acidic H, so by itself it can take at most 2 of its 4 molecules, and only thins the layer.", "The layer is crowded, in that its weakest molecule gains 0.4 eV less than a lone one in r²SCAN+rVV10. Any one molecule's loss can relieve that, so a fast loss may only thin the layer."]}}, "loss_by_H₂": {"equation": "C₃H₉Si* + H₂ → C₃H₁₀Si + H*", "doubts": ["Some of these results are doubtful; see the notes after them."], "top_eV": {"r²SCAN+rVV10": 2.46, "rev-vdW-DF2": 2.38, "optB88-vdW": 2.44, "HSE06-D3(BJ)": 2.45, "ωB97M-V": 2.59, "spread": "0.21 eV (9%)"}, "reaction_energy_with_the_by_product_in_the_gas_eV": {"rev-vdW-DF2": 1.13, "optB88-vdW": 1.4, "HSE06-D3(BJ)": 1.21, "ωB97M-V": 1.29}, "vibrations": "calculated", "log10_rate_per_molecule_per_second": {"rev-vdW-DF2": [-24.9, -19.4, -15.7], "optB88-vdW": [-25.6, -20.0, -16.1], "HSE06-D3(BJ)": [-25.7, -16.2], "ωB97M-V": [-27.4, -21.4, -17.4]}, "notes_on_the_results": {"doubts": ["The layer is crowded, in that its weakest molecule gains 0.4 eV less than a lone one in r²SCAN+rVV10. Any one molecule's loss can relieve that, so a fast loss may only thin the layer."]}}}}, "precursor_on_a_full_layer": {"TiN(100)": "It wasn't calculated, since this layer isn't shown to stay at any of these temperatures, by any of the methods.", "SiO₂": {"note": "These take the layer as given, though r²SCAN+rVV10 doesn't show it to stay at 350 °C.", "cell": "1.45 nm², with 149 atoms in the slab and its layer, 1×1 k-points and a cutoff of 540 eV", "not_searched": ["The clean face's reaction O–H* + Mo(NtBu)₂(NMe₂)₂ → O–Mo(NtBu)(NHtBu)(NMe₂)₂* wasn't searched here."], "whole_molecule": {"held_by": "no bond or hydrogen bond, going by distances", "shortest_distances_Å": {"its H to an inhibitor's C": 2.62}, "height_of_its_Mo_above_the_undisturbed_layer's_highest_heavy_atom_Å": 1.8, "bader_charge_of_the_bound_molecule_e": 0.01, "binding_energy_eV": {"r²SCAN+rVV10": -0.67, "rev-vdW-DF2": -0.54, "optB88-vdW": -1.01, "HSE06-D3(BJ)": -0.73, "ωB97M-V": -0.83, "spread": "0.47 eV (70%)"}, "vibrations": "estimated", "desorption": {"log10_rate_constant_per_second": {"r²SCAN+rVV10": ["at once", "at once", "at once"], "rev-vdW-DF2": ["at once", "at once", "at once"], "optB88-vdW": [9.0, 11.1, 12.5], "HSE06-D3(BJ)": [12.3, "at once", "at once"], "ωB97M-V": [11.2, 12.8, "at once"]}}}, "fastest_reaction_by_r²SCAN+rVV10_at_250_C": {"equation": "O–H* + Mo(NtBu)₂(NMe₂)₂ → O–Mo(NtBu)₂(NMe₂)* + HNMe₂", "sort": "exchange of its NMe₂ with the face's O–H", "lengths_at_its_top_Å": {"O–H, parting": 2.03, "H–N, forming": 1.02, "Mo–O, forming": 2.7}, "barrier_eV": {"r²SCAN+rVV10": 2.1, "rev-vdW-DF2": 2.23, "optB88-vdW": 2.12, "HSE06-D3(BJ)": 2.3, "ωB97M-V": 2.0, "spread": "0.30 eV (14%)"}, "top_eV": {"r²SCAN+rVV10": 1.43, "rev-vdW-DF2": 1.69, "optB88-vdW": 1.11, "HSE06-D3(BJ)": 1.57, "ωB97M-V": 1.17, "spread": "0.58 eV (41%)"}, "desorption_barrier_of_the_by_product_eV": "The products lie under 0.1 eV higher apart than where the path ended, which may be a strained state.", "vibrations": "estimated", "log10_prefactor_per_second_at_250_C": 8.8}, "log10_rate_of_the_fastest_reaction_per_site_per_second": {"r²SCAN+rVV10": [-25.9, -22.3, -19.8], "rev-vdW-DF2": [-29.4, -25.2, -22.0], "optB88-vdW": [-22.4, -19.5, -17.5], "HSE06-D3(BJ)": [-27.7, -23.8, -21.2], "ωB97M-V": [-22.8, -19.8, -17.7], "spread": [7.0, 5.7, 4.5]}}}, "precursor_on_a_layer_with_one_molecule_missing": {"TiN(100)": "It wasn't calculated, since this layer isn't shown to stay at any of these temperatures, by any of the methods.", "SiO₂": {"note": "These take the layer as given, though r²SCAN+rVV10 doesn't show it to stay at 350 °C.", "cell": "1.45 nm², with 137 atoms in the slab and its layer, 1×1 k-points and a cutoff of 540 eV", "not_searched": ["The clean face's reaction O–H* + Mo(NtBu)₂(NMe₂)₂ → O–Mo(NtBu)(NHtBu)(NMe₂)₂* wasn't searched here."], "whole_molecule": {"held_by": "no bond or hydrogen bond, going by distances", "shortest_distances_Å": {"its H to an inhibitor's H": 1.97}, "height_of_its_Mo_above_the_undisturbed_layer's_highest_heavy_atom_Å": 2.0, "bader_charge_of_the_bound_molecule_e": 0.01, "binding_energy_eV": {"r²SCAN+rVV10": -0.75, "rev-vdW-DF2": -0.65, "optB88-vdW": -1.05, "HSE06-D3(BJ)": -0.84, "ωB97M-V": -0.86, "spread": "0.40 eV (53%)"}, "vibrations": "estimated", "desorption": {"log10_rate_constant_per_second": {"r²SCAN+rVV10": [12.2, "at once", "at once"], "rev-vdW-DF2": ["at once", "at once", "at once"], "optB88-vdW": [8.5, 10.7, 12.1], "HSE06-D3(BJ)": [11.1, 12.7, "at once"], "ωB97M-V": [10.8, 12.5, "at once"]}}}, "fastest_reaction_by_r²SCAN+rVV10_at_250_C": {"equation": "O–H* + Mo(NtBu)₂(NMe₂)₂ → O–Mo(NtBu)₂(NMe₂)* + HNMe₂", "sort": "exchange of its NMe₂ with the face's O–H", "lengths_at_its_top_Å": {"O–H, parting": 1.59, "H–N, forming": 1.06, "Mo–O, forming": 3.01}, "barrier_eV": {"r²SCAN+rVV10": 0.11, "rev-vdW-DF2": 0.19, "optB88-vdW": 0.09, "HSE06-D3(BJ)": 0.19, "ωB97M-V": 0.07, "spread": "0.12 eV (109%)"}, "top_eV": {"r²SCAN+rVV10": -0.64, "rev-vdW-DF2": -0.46, "optB88-vdW": -0.96, "HSE06-D3(BJ)": -0.65, "ωB97M-V": -0.79, "spread": "0.50 eV (78%)"}, "reaction_energy_with_the_by_product_in_the_gas_eV": {"r²SCAN+rVV10": -0.74, "rev-vdW-DF2": -0.55, "optB88-vdW": -0.97, "HSE06-D3(BJ)": -0.79, "ωB97M-V": -0.94, "spread": "0.42 eV (57%)"}, "desorption_barrier_of_the_by_product_eV": {"r²SCAN+rVV10": 0.57, "rev-vdW-DF2": 0.49, "optB88-vdW": 0.64, "HSE06-D3(BJ)": 0.46, "ωB97M-V": 0.57, "spread": "0.18 eV (32%)"}, "vibrations": "calculated and estimated", "log10_prefactor_per_second_at_250_C": 11.3}, "log10_rate_of_the_fastest_reaction_per_site_per_second": {"r²SCAN+rVV10": [1.4, 0.2, -0.5], "rev-vdW-DF2": [-0.7, -1.5, -2.0], "optB88-vdW": [4.1, 3.3, 2.1], "HSE06-D3(BJ)": [1.5, 0.4, -0.4], "ωB97M-V": [3.2, 1.8, 0.8], "spread": [4.8, 4.8, 4.1]}, "other_reactions": [{"equation": "O–[C₃H₉Si]* + Mo(NtBu)₂(NMe₂)₂ → O–Mo(NtBu)₂(NMe₂)* + [C₃H₉Si]NMe₂, where the inhibitor's group is in square brackets", "doubts": ["Some of these results are doubtful; see the notes after them."], "r²SCAN+rVV10": {"reaction_energy_with_the_by_product_in_the_gas_eV": 0.37}, "notes_on_the_results": {"doubts": ["Its saddle wasn't followed down to the reactants and the products."]}}]}}, "comparison": {"about": "These are calculated steps on ideal slabs, and no forecast of whether or where a film grows, even where the methods agree. A rule that we built on such steps called 22 of 50 published cases of selective deposition rightly (44%), where always saying “no selectivity” gets 25. What follows comes from the same states as the rates above. The precursor's uptake is how often an empty site gains it for at least a second. Where the bound molecule stays that long, every collision is assumed to count, less any that a calculated saddle before that state turns back. Otherwise it's the collisions times the chance of its likeliest reaction that leaves its central atom there. It has a range where a product can fall back or carry that atom off, or where the whole molecule, if it ignored its neighbours, would fill most sites but leaves within a second, as the further step that uses that state up takes a second or no time. Where r²SCAN+rVV10 has a by-product leave within that second, its calculated exit is the further step, and gives no range. By our own criterion the inhibitor stays where a lone molecule takes the layer's form within 100 s at 100 Pa, and then can't return to the gas within a second. A form that loses an H to a metal, or an acidic one to a bare metallic nitride's N or a metal's adsorbed O (whose hop to the metal is assumed), stays instead unless it's over 0.2 eV uphill in free energy, with that H adsorbed or gone as H₂ at 0.1 Pa, and always where we lack the H's energy. The layer is then taken to be complete, unless heat removes one of its molecules, or takes one over the top of a scission on a metal (other than a β hydrogen's), within a second, which may only thin it, and the precursor then has no rate. Nor has it where a form that wouldn't last crosses such a top, or loses one of two fragments other than H, sooner than it returns to the gas. Otherwise, where no form stays the surface is taken to be clean, though a few molecules may still break there, and where only another form does, whose layer wasn't calculated, the precursor has no rate. A layer is full by our own cut-off on what a further molecule gains, and a missing molecule's site is as it was before the inhibitor came. Further bonds, cross-links and reactions of a molecule's leftover ligands are left out, and only a few sorts of loss were searched. A form that has given off a by-product is assumed not to return, though on a hydroxylated oxide it might, by taking a neighbouring OH's proton.", "the_inhibitor's_fate": {"TiN(100)": {"r²SCAN+rVV10": ["reacts too slowly to stay", "reacts too slowly to stay", "reacts too slowly to stay"], "rev-vdW-DF2": ["reacts too slowly to stay", "reacts too slowly to stay", "reacts too slowly to stay"], "optB88-vdW": ["reacts too slowly to stay", "reacts too slowly to stay", "reacts too slowly to stay"]}, "SiO₂": {"r²SCAN+rVV10": ["stays", "stays", "is thinned by heat"], "rev-vdW-DF2": ["stays", "stays", "is thinned by heat"], "optB88-vdW": ["stays", "stays", "is thinned by heat"], "HSE06-D3(BJ)": ["stays", "stays", "is thinned by heat"], "ωB97M-V": ["stays", "stays", "is thinned by heat"]}}, "log10_of_the_precursor's_uptake_on_TiN(100)_over_that_on_SiO₂": {"without the inhibitor": {"r²SCAN+rVV10": [0.0, 0.0, 0.0], "rev-vdW-DF2": [0.0, 0.0, 0.0], "optB88-vdW": [0.0, 0.0, 0.0], "spread": [0.0, 0.0, 0.0]}}, "at_250_C": {"the inhibitor": "By r²SCAN+rVV10, on TiN(100) the inhibitor reacts too slowly to stay, and on SiO₂ it stays. On TiN(100) the inhibitor would react in about 10^4.5 s, so a longer dose or a slightly lower barrier would leave some of it. On SiO₂ the inhibitor's own barrier is rough, as its top is no saddle. On SiO₂ heat removes a better-held molecule of the layer in very roughly 10^1 s (C₃H₉OSi* + H* → C₃H₁₀OSi, +2.2 eV), but that uses up the acidic H, and so only thins it. What that leaves can differ from the calculated gap. On SiO₂ one more molecule would still lower the free energy, by about 0.5 eV. On SiO₂ our full layer is denser than most measured trimethylsilyl layers on silica, so a real one may block far less.", "without the inhibitor": "By r²SCAN+rVV10, on TiN(100) the precursor binds by 4.4 eV and stays, and is assumed to be taken up at every collision, which is an upper limit, as any barrier on its way in is left out. On SiO₂ the precursor is taken up by reacting (O–H* + Mo(NtBu)₂(NMe₂)₂ → O–Mo(NtBu)₂(NMe₂)* + HNMe₂), at about 10^4 s⁻¹. On SiO₂ DFT didn't search for a barrier on the way to that path's start, so the rate may be too high. Its calculated uptake is within tenfold on the two by all 3 methods. It's over 1 s⁻¹ on both by all 3 methods."}}}